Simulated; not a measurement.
{"fragment": "H", "formula": "H", "covered_by": "OH*, 8 in the cell, or 5.1 a nm²", "face": "IrSi(011)", "about": "Part of a network of reactions for the thermal atomic layer deposition of IrSi on itself. The slab was cut from the crystal at rev-vdW-DF2's lattice (a = 5.556, b = 3.295, c = 6.265 Å), and is 7.4 Å thick, with its lowest 50% of atoms held and Si outermost. In rev-vdW-DF2 it had the lowest surface energy, by only 1 to 3%, of 38 endings of 9 low-index faces that aren't polar, each in its smallest cell, at chemical potentials midway between those of the film's equilibria with its two neighbouring solids. In rev-vdW-DF2's tests of this slab with Cl, CO and an adatom, a finer k-mesh than the energies' moved an energy of adsorption by up to 0.03 eV (1.6%), and more held layers by 0.07 eV (4.1%), where the percentages are of those energies' mean size.", "method": "Plane-wave PAW DFT in our DFT code. rev-vdW-DF2 made the structures and vibrations, from starts that learned potentials proposed, and r²SCAN+rVV10, optB88-vdW and RPBE are single points on those structures. optB88-vdW is close kin to rev-vdW-DF2, so their agreement shows little. RPBE has no dispersion, so it binds large fragments too weakly, to the slab and to each other. A star marks what is adsorbed. Energies are electronic, with no zero-point energy unless they say so. PET-MAD ran with D3 dispersion. The slab is Ir48Si48, with its lowest 48 atoms held, in a cell of 1.57 nm² by 22.5 Å, with a dipole correction. Its k-mesh is 2×2 shifted for structures and 2×2 shifted for energies, which are extrapolated from a Gaussian smearing of 0.2 eV. Each energy had a search for lower electronic states. rev-vdW-DF2's also tested for a magnet, and the other methods have spin only where it found one. In a bond or a structure the slab's atoms are marked (s) and the layer's (l), and z is from the slab's highest atom under the layer alone. Atoms count as bonded within 1.22 times the sum of their covalent radii plus 0.1 Å, and hollows of different stacking aren't told apart. Wavenumbers are with the slab held still, so by the reduced mass the stretch of a bond to one of its atoms is too low, by up to about half where that atom is much the lighter. The layer is held still too, so the stretch of a heavy atom's bond to one of its light atoms can be several times too low. The layer's copies are spectators, and whatever the equation names is added to them. Every structure has that same count, which stay whole on the slab but are arranged anew, and its energy is taken against the layer alone, as its own search arranged it, which needn't be the lowest way. What is added can squeeze the spectators into the rest of a small cell, which can cost more than on a wide face at this coverage. Only a metal atom that is added, bare or in a complex, may bond to spectators, and not if one of its ligands is their like. Any other bond to one counts as another species, and so as another step. Whether such a layer would form, or last at a process's temperature, isn't tested here.", "the_layer_alone_in_rev-vdW-DF2": {"copies_by_their_bonds": {"O to 1 Si": 8}}, "known_errors": ["Against 9 binding energies of H, O and small molecules on Ru, Rh and Ir, derived from measurements, the mean absolute error was 0.33 eV (29% of the mean size) in rev-vdW-DF2, 0.49 (43%) in r²SCAN+rVV10, 0.33 (29%) in optB88-vdW and 0.29 (25%) in RPBE. In rev-vdW-DF2, all of them were too strong. RPBE's error is mostly that of NH₃ and two alkanes, which it binds too weakly or not at all. In rev-vdW-DF2, 7 differences between them of over 0.2 eV (0.61 on average) were 25% off, and 100% had the right sign. So rev-vdW-DF2 missed our pass mark (0.2 eV and 25%, with differences under 50% off and 85% right in sign). Trends between faces are barely tested. No measured case had a halogen, a precursor or a large ligand, or was on Mo or a compound.", "That check is of clean faces. Among spectators only two values were checked, water's binding among O on Ru and CO's barrier to burning among O on Rh (with 0.44 of a layer, against the measured 0.5), and the mean absolute error was 0.18 eV (20% of the mean size) in rev-vdW-DF2, 0.33 (37%) in r²SCAN+rVV10, 0.18 (21%) in optB88-vdW and 0.27 (30%) in RPBE. These are too few for a pass.", "A lower arrangement may exist. A fragment that is no step's reactant has seldom had such a start.", "Of 161 random states and tops on covered faces, a search twice as long from another seed found one lower by over 0.1 eV for 29 (18%), by 1.12 eV at most, and only a higher one for 25. It found one for 1 of the 2 that had none.", "In 14 random cases with no spin in the narrower cells, VASP's r²SCAN+rVV10 gave the saddles' heights over their two ends within 0.008 eV of this program's on average (1.0% of their mean size), and 0.04 eV at worst."], "search": "The learned potential PET-MAD relaxed 64 starts, and then 32 changes to the lowest. Some were set aside, as it bonded to a spectator (4 starts). Another learned potential relaxed the lowest again. DFT relaxed 3 of the proposed structures.", "reaction": "0.5 H2(g) → H*", "its_energy_eV": {"covered": {"rev-vdW-DF2": -0.58, "r²SCAN+rVV10": -0.76, "optB88-vdW": -0.5, "RPBE": -0.42, "range": "0.34 eV, 60% of their mean size (0.26 eV without RPBE)", "signs": "agree"}, "clean": {"rev-vdW-DF2": -0.36, "r²SCAN+rVV10": -0.53, "optB88-vdW": -0.29, "RPBE": -0.23}}, "rise_from_the_clean_face_eV": {"rev-vdW-DF2": -0.22, "r²SCAN+rVV10": -0.23, "optB88-vdW": -0.22, "RPBE": -0.19, "range": "0.04 eV, 19% of their mean size (0.01 eV without RPBE)", "signs": "agree"}, "in_rev-vdW-DF2": {"bonded": "H to 1 Ir", "bonded_on_the_clean_face": "H to 1 Ir", "bonds_to_the_slab_Å": {"H1–Ir(s)": [1.6]}, "bader_charge_e": -0.05, "work_function_eV": {"the_layer_alone": 4.98, "with_it": 4.96}, "wavenumbers_cm-1": "529 567 2135", "to_the_nearest_spectators_Å": ["H1–O(l) 2.68", "H1–O(l) 2.94", "H1–O(l) 3.92"], "structure_Å": "H1 0.00 0.00 0.54; Ir(s) -0.33 0.15 -1.02; O(l) -2.22 -0.98 1.65; O(l) -0.97 2.55 1.63; O(l) 3.73 -0.47 1.66"}, "run_times": ["a search for a fragment's layers with the learned potential PET-MAD (152 atoms): 7,914 s on 16 vCPUs (AMD EPYC).", "anneals by molecular dynamics, and relaxations with a learned potential, and not DFT (112 atoms): 119 s on one shared H100.", "relaxations with a learned potential, and not DFT, 2 runs (112 to 113 atoms): 1 to 2 s each on one shared H100.", "rev-vdW-DF2 relaxation of a slab in our DFT code, 7 runs (112 to 113 atoms): 105 to 252 s each on 16 vCPUs (AMD EPYC, Intel Xeon).", "rev-vdW-DF2 single point on a slab in our DFT code, with a search for lower electronic states, 4 runs (112 to 113 atoms): 70 to 606 s each on 16 vCPUs (AMD EPYC, Intel Xeon).", "a search for a fragment's poses with the learned potential PET-MAD (97 atoms): 49 s on 16 vCPUs (AMD EPYC).", "a search for a fragment's poses among spectators with the learned potential PET-MAD (113 atoms): 491 s on 16 vCPUs (AMD EPYC).", "r²SCAN+rVV10 single point on a slab in our DFT code, with a search for lower electronic states, 2 runs (112 to 113 atoms): 150 to 152 s each on 16 vCPUs (AMD EPYC).", "optB88-vdW single point on a slab in our DFT code, with a search for lower electronic states, 2 runs (112 to 113 atoms): 32 to 56 s each on 16 vCPUs (AMD EPYC).", "RPBE single point on a slab in our DFT code, with a search for lower electronic states, 2 runs (112 to 113 atoms): 30 to 54 s each on 16 vCPUs (AMD EPYC).", "rev-vdW-DF2 force constants of an adsorbate by finite differences in our DFT code (113 atoms): 309 s on 16 vCPUs (Intel Xeon)."]}